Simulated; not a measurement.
{"series": "Ni(CH2CHCH)(Cp)* (Cp is cyclopentadienyl, C5H5), on the clean faces of conductors", "what_changes": "the face", "about": "These values are gathered from the members' own records, and the series may have further members that aren't given here. A pair of members is compared in the methods that have both. The methods disagree on it if two put it in opposite orders, each by more than any stated margin, and it's otherwise too close to tell if one is within that margin. Signs are counted likewise. A percentage is null where the mean size is within the margin. Agreement between methods doesn't show that they're right.", "quantities": [{"quantity": "the energy of Ni(solid) + 8 CH4(g) → Ni(CH2CHCH)(Cp)* + 11.5 H2(g), in eV", "methods_and_checks": ["Plane-wave PAW DFT. rev-vdW-DF2 made the structures and vibrations, from starts that learned potentials proposed, and r²SCAN+rVV10, optB88-vdW and RPBE are single points on those structures. optB88-vdW is close kin to rev-vdW-DF2, so their agreement shows little, and RPBE has no dispersion, so it binds large fragments too weakly. A star marks what is adsorbed. Each fragment is alone in its cell on a clean face, where a film that grows is crowded and rough. Energies are electronic, with no zero-point energy unless they say so. Against 9 binding energies of H, O and small molecules on Ru, Rh and Ir, derived from measurements, the mean absolute error was 0.33 eV (29% of the mean size) in rev-vdW-DF2, 0.49 (43%) in r²SCAN+rVV10, 0.33 (29%) in optB88-vdW and 0.29 (25%) in RPBE. In rev-vdW-DF2, all of them were too strong. RPBE's error is mostly that of NH₃ and two alkanes, which it binds too weakly or not at all. In rev-vdW-DF2, 7 differences between them of over 0.2 eV (0.61 on average) were 25% off, and 100% had the right sign. So rev-vdW-DF2 missed our pass mark (0.2 eV and 25%, with differences under 50% off and 85% right in sign). Trends between faces are barely tested. No measured case had a halogen, a precursor or a large ligand, or was on Mo or a compound. In all 26 whole reactions that were checked against tabulated enthalpies (of metal halides, carbonyls and RuO₄), all four methods put the way from the gaseous precursor to the film too far uphill, by a mean 1.6 to 1.9 eV a molecule (47% to 57% of the mean size). Their spread doesn't show this error, and how it's shared among the steps is unknown."], "members": [{"member": "Ni(111)", "rev-vdW-DF2": 7.66, "r²SCAN+rVV10": 8.47, "optB88-vdW": 7.72, "RPBE": 10.36}, {"member": "NiAl(100)", "rev-vdW-DF2": 6.25, "r²SCAN+rVV10": 7.18, "optB88-vdW": 6.14, "RPBE": 8.78}, {"member": "NiAl(110)", "rev-vdW-DF2": 8.6, "r²SCAN+rVV10": 9.47, "optB88-vdW": 8.65, "RPBE": 10.97}, {"member": "NiSi(010)", "note": "It has a ring that lies on the slab, and holds its Ni by only one carbon, so it's well on the way to splitting.", "rev-vdW-DF2": 6.98, "r²SCAN+rVV10": 7.61, "optB88-vdW": 7.11, "RPBE": 9.77}, {"member": "NiSi(111)", "rev-vdW-DF2": 6.89, "r²SCAN+rVV10": 7.68, "optB88-vdW": 6.85, "RPBE": 9.46}, {"member": "NiSi₂(111)", "rev-vdW-DF2": 7.94, "r²SCAN+rVV10": 8.8, "optB88-vdW": 7.82, "RPBE": 10.22}, {"member": "Ni₂Al₃(10-11)", "note": "In DFT 3 of its 6 starts didn't stay whole, and the lowest of those became Ni(CH2CHCH)* + (Cp)*, so this minimum may be a high and short-lived one, whose energy is no guide to how strongly the face binds it.", "rev-vdW-DF2": 6.76, "r²SCAN+rVV10": 7.81, "optB88-vdW": 6.56, "RPBE": 8.82}, {"member": "δ-Ni₂Si(100)", "note": "It has a ring that lies on the slab, and holds its Ni by only one carbon, so it's well on the way to splitting.", "rev-vdW-DF2": 7.0, "r²SCAN+rVV10": 7.81, "optB88-vdW": 7.18, "RPBE": 9.75}], "agreement": {"margin": 0.05, "all methods but RPBE": {"on_each_member's_sign": {"agree": 8, "disagree": 0}, "on_each_pair's_order": {"agree": 23, "disagree": 3, "too_close_to_tell": 2}}, "all methods": {"on_each_member's_sign": {"agree": 8, "disagree": 0}, "on_each_pair's_order": {"agree": 21, "disagree": 4, "too_close_to_tell": 3}}, "r²SCAN+rVV10 against rev-vdW-DF2": {"on_each_member's_sign": {"agree": 8, "disagree": 0}, "on_each_pair's_order": {"agree": 23, "disagree": 3, "too_close_to_tell": 2}, "mean_difference": 0.844, "mean_absolute_difference_as_percent_of_the_mean_size": 11.6, "mean_absolute_difference_in_changes_between_members_as_percent_of_their_mean_size": 15.7}, "optB88-vdW against rev-vdW-DF2": {"on_each_member's_sign": {"agree": 8, "disagree": 0}, "on_each_pair's_order": {"agree": 27, "disagree": 0, "too_close_to_tell": 1}, "mean_difference": -0.00625, "mean_absolute_difference_as_percent_of_the_mean_size": 1.5, "mean_absolute_difference_in_changes_between_members_as_percent_of_their_mean_size": 18.3}, "RPBE against rev-vdW-DF2": {"on_each_member's_sign": {"agree": 8, "disagree": 0}, "on_each_pair's_order": {"agree": 25, "disagree": 1, "too_close_to_tell": 2}, "mean_difference": 2.51, "mean_absolute_difference_as_percent_of_the_mean_size": 34.5, "mean_absolute_difference_in_changes_between_members_as_percent_of_their_mean_size": 34.4}}}]}